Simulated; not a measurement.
{"formula": "Sr4GaSn3", "space_group": "Pmm2", "property": "orbital make-up of the electronic states", "method": {"name": "r²SCAN, with Löwdin's projections of the states", "program": "our DFT code", "known_error": "In our tests on 61 crystals, our DFT code and VASP agreed within 0.05 eV on a centre and 1 point on a share nine times in ten, but another choice of orbitals often changes a share by 10 to 60% of itself, and typically moves a centre by 0.1 eV, or by 0.3 for an early metal's d and 0.7 for a metal's p."}, "notes": ["Our DFT code projects the states on free atoms' orbitals, made orthogonal by Löwdin's method, and our own script averages over energy, so counts and shares are approximate.", "A shell's centre is the mean energy of the middle 80% of its filled states, over all its element's atoms, and its marks are the means around their 10% and 90% points. Its count includes its share of the bonds, so a formally empty shell has one too.", "Energies are from the Fermi level, and states are counted down to −17 eV. A shell may have gaps between its marks, so its centre is a mean and needn't be a level. Weight in a distant band can pull a mark far out, and the centre too.", "Densities of states are of both spins, and are converged to about 5%, except beside narrow peaks and in dips. Those at the Fermi level are averaged over about 0.1 eV, so beside a steep edge they take in its tail.", "The rest of the states lies in shells that aren't named, such as most elements' outer s, or in no orbital, as between the atoms. Most metals' empty p shells aren't projected on, so their neighbours' counts and shares take in part of that weight.", "The empty d shell of Sr is projected on for the shares, and not for the counts.", "The d shell of Sr is wide enough to take in part of the neighbours' states, so its weight at the Fermi level can be too high.", "These states are calculated without spin–orbit coupling, which would split Sn 5p."], "values": {"filled_shells": {"Ga 4s": {"electrons_per_atom": 1.5, "centre_eV": -5.7, "lower_mark_eV": -8.1, "upper_mark_eV": -2.9}, "Ga 4p": {"electrons_per_atom": 2.8, "centre_eV": -1.4, "lower_mark_eV": -4.9, "upper_mark_eV": -0.3}, "Sn 5s": {"electrons_per_atom": 1.6, "centre_eV": -7.26, "lower_mark_eV": -9.1, "upper_mark_eV": -4.3}, "Sn 5p": {"electrons_per_atom": 3.6, "centre_eV": -1.94, "lower_mark_eV": -4.6, "upper_mark_eV": -0.7}}, "states_at_the_fermi_level_per_eV_per_atom": 0.27, "mean_states_per_eV_per_atom_in_ranges_from_the_fermi_level": {"−1.5 to 0 eV": 0.57, "−0.3 to 0 eV": 0.26, "0 to 0.3 eV": 0.3, "0 to 1.5 eV": 0.54}, "shares_at_the_fermi_level_percent": {"Sr 4d": 49, "Sn 5p": 23, "Ga 4p": 20, "Sn 5s": 2, "Ga 4s": 1, "the rest": 5}, "states_at_the_fermi_level_per_eV_per_atom_of_its_element": {"Sr 4d": 0.26, "Ga 4s": 0.014, "Ga 4p": 0.44, "Sn 5s": 0.011, "Sn 5p": 0.16}}, "structure": {"cell": {"a": 4.531, "b": 4.996, "c": 12.02}, "sites": [["Sr", "1a", 0, 0, 0], ["Sr", "1b", 0, 0.5, 0.4898], ["Sr", "1c", 0.5, 0, 0.7189], ["Sr", "1d", 0.5, 0.5, 0.2235], ["Ga", "1a", 0, 0, 0.2833], ["Sn", "1b", 0, 0.5, 0.7807], ["Sn", "1c", 0.5, 0, 0.4268], ["Sn", "1d", 0.5, 0.5, 0.9354]], "relaxed_in": "r²SCAN", "starting_structure": "a calculated one from the Materials Project"}, "ground_state": {"method": "r²SCAN", "program": "our DFT code", "energy_above_hull_meV_per_atom": 15, "magnetic_order": "none"}, "notes_on_the_results": {"notes": ["Within 1.5 eV of the Fermi level the density of states, per eV and atom and averaged over about 0.1 eV, is highest (0.76) at the lower end of that range. Within 1.5 eV of the Fermi level it is lowest (0.26) at −0.15 eV."]}, "run_times": {"this_property": ["Our DFT code, r²SCAN single point with density of states, 2 runs (8 atoms, 168 k-points, 1,170-point k-mesh for the density of states): 46 to 48 s each on 16 vCPUs (AMD EPYC).", "Of these, the runs added for the analysis of the shells (methods run: r²SCAN) used 12 vCPU-minutes.", "Of these, the runs added for the analysis of the Fermi level (methods run: r²SCAN) used 13 vCPU-minutes.", "A calculation may also rest on runs that weren't added for it."]}}